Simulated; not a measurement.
{"formula": "La2Ni4GaSi", "space_group": "P-3m1", "property": "optical response and colour of a metal", "method": {"name": "r²SCAN", "program": "dft", "known_error": "In our tests on 21 metals, its reflectance near 633 nm missed the measured one by 4 percentage points in the median, but by 19 to 28 in copper, TiN and AuAl₂, and in an earlier test by 38 in VN."}, "notes": ["The spectrum is that of independent particles, without local fields or spin–orbit coupling. The free electrons' damping isn't calculated, but taken as 0.1 eV. The transitions between bands are smeared by 0.1 eV, and their lifetimes, which would smooth peaks and dips, are left out.", "A reflectance is a flat surface's at normal incidence, and the colour is that of its mirror reflection in daylight. They and ε are means over polarisations. The film is free-standing and has that mean ε, and the sunlight is AM1.5G. The sphere is far smaller than the wavelength, and a value for a range is a mean over photon energy.", "r²SCAN misplaces the f levels of La, so the transitions from or to them are unreliable.", "The lowest plasmon is taken as the first energy at which ε₁ rises through zero with an ε₂ under 2, or under 5 if that zero is sharp. The strongest peak of energy loss can lie far higher. Over 8 eV ε₁ often grazes zero, so the plasmon can be many eV wide, and another zero could have counted. Its energy hasn't been tested against measurement."], "structure": {"cell": {"a": 4.088, "c": 9.875}, "sites": [["La", "2d", "1/3", "2/3", 0.2498], ["Ni", "2d", "1/3", "2/3", 0.5408], ["Ni", "2d", "1/3", "2/3", 0.9552], ["Ga", "1a", 0, 0, 0], ["Si", "1b", 0, 0, 0.5]], "relaxed_in": "r²SCAN", "starting_structure": "a calculated one from the Open Quantum Materials Database"}, "values": {"unscreened_plasma_energy_of_free_electrons_eV": 4.5, "least_unscreened_plasma_energy_over_polarisations_eV": 2.91, "polarisation_of_plasmon_and_onset": "across c", "lowest_plasmon_eV": 12.76, "interband_onset_eV": null, "reflectance_percent": {"450 nm": 48, "550 nm": 52, "633 nm": 55, "650 nm": 56}, "permittivity_at_633_nm": {"ε1": -4.0, "ε2": 15}, "interband_ε2": {"0.5 eV": 59, "0.75 eV": 31, "1 eV": 21, "1.25 eV": 16, "1.5 eV": 19, "2 eV": 14, "3 eV": 11, "5 eV": 7.5}, "plasmonic_quality_−ε1/ε2_at_633_nm": 0.27, "colour_CIELAB": {"L*": 77, "a*": 2, "b*": 4, "C*": 5}, "sunlight_absorbed_by_an_opaque_piece_percent": 41, "daylight_through_a_10_nm_film_percent": 32, "width_of_hyperbolic_range_eV": 0.0, "absorption_of_a_small_sphere_in_water_um2_per_um3": {"400 to 700 nm": 20, "700 to 1350 nm": 6.4}, "mean_interband_ε2_from_800_to_2500_nm": 27}, "ground_state": {"method": "r²SCAN", "program": "dft", "energy_above_hull_meV_per_atom": 23, "magnetic_order": "none"}, "notes_on_the_results": {"notes": ["The free electrons' plasma energy is 4.50 eV (5.1 across c and 2.9 along c). The plasmon is given for light polarised across c, where the crystal conducts best. With the transitions between bands, the lowest plasmon lies at 12.76 eV, where that polarisation's ε₁ rises through zero and ε₂, with the free electrons' part, is 0.91.", "For light polarised across c, the ε₂ of the transitions between bands is already over 1 at 0.3 eV, the lowest energy that is looked at, so no onset is given. A clear window, in which it stays under 1 just above the plasmon, is looked for only where the plasmon lies under 5 eV.", "At 633 nm, by axis, ε is −7.5 + 16i across c and 3.0 + 13i along c. Depending on the polarisation, it reflects 61% across c and 42% along c, a contrast of 19 points.", "The absorption of a small sphere of it in water has no strong, clear peak between 0.5 and 5 eV, but rises to 64 μm² per μm³ by 5 eV. The sphere's plasmon needs ε₁ near −3.5 and a small ε₂.", "From 1.04 eV to 2.99 eV, ε₁ is negative for one polarisation and positive for another, and that is the widest of several such stretches. But to count as hyperbolic it has to be larger in size than ε₂ in both, and no such range is 0.05 eV wide. Within that stretch it comes nearest at 1.32 eV, where ε is −11 + 18i across c and 8.9 + 18i along c."]}, "run_times": {"this_property": ["r²SCAN single point with independent-particle optics (8 atoms, 540 k-points, 144 bands, k·p interpolation between the k-points): 1.7 min on 4 vCPUs (AMD EPYC)."]}}